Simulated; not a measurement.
{"material": "amorphous Al₀.₈Hf₀.₂O₁.₆ on GaN", "family": "amorphous insulators on GaN and silicon carbide", "design": {"channel": "GaN", "host": "Al", "guest": "Hf", "share": 0.2, "nitrogen": 0}, "what": "one periodic stack of amorphous Al₀.₈Hf₀.₂O₁.₆ and GaN(0001), with two interfaces", "formula": "Al36Ga120Hf9H18N120O81", "method": "Quenched from the melt with the learned potential PET-MAD, and partly relaxed in r²SCAN with the channel's inner planes held. The barriers use this stack's line-up, HSE06 edges for the channel, and dielectric-dependent PBE0 edges for the vibrating glass. The channel is two mirrored halves, whose backs are capped with hydrogen and face each other across a gap.", "check_against_measurements": {"summary": "Barriers for holes were compared with 18 photoemission values from three groups, mostly of simple oxides on GaN. A change of insulator within one group's values was 0.63 eV off, against 1.03 eV for predicting no change, but among the metal oxides alone it was hardly better than predicting no change. Barriers for electrons failed the same check (1.6 eV off, no better than no change), and oxynitrides, the interface's own dipole and the other properties are unchecked.", "properties": {"barrier for holes": {"bar": "missed, with an error in a change of 0.63 eV, where 0.5 was allowed and predicting no change gives 1.03", "least_change_taken_as_resolved": "0.65 eV"}}, "failed": {"barrier for electrons": "an error in a change of 1.63 eV, against a bar of 0.50 and 1.60 for predicting no change"}}, "known_limit": "Against 12 measured cases on GaN and SiC, ten of this method's conduction edges were within about 0.8 eV, as often high as low. MgO's was about 3 eV too low, and that of an oxide of Al and Ti 1.5 eV too high. So a change in the barrier for electrons between insulators was no better than predicting none.", "caveats": ["By our own rule, a cell is partly crystallised if its cations' strongest Bragg peak is over half a perfect crystal's. Glassy ones have 0.15 to 0.4 of it, and some lie between.", "The hybrid's gaps of these glasses can miss those of real films by about 2 eV either way. Silica's is 9.9 eV against a measured 8.9 (Afanas'ev and Stesmans, 2000), and MgO's barriers on GaN are 2.3 eV for holes and 0.1 for electrons, against a measured 1.2 and 2.8 (Supardan and colleagues, 2019)."], "against_photoemission": "This very pair wasn't compared. In the check's Al₂O₃ on GaN, the insulator's conduction edge over the channel's valence edge is 0.13 eV above the median of 3 series of measurements (whose values span 0.8 eV), and the barrier for holes is within 0.1 eV of the median of 2 series of measurements (whose values span 0.8 eV). This design may miss by another amount.", "quench_ps": 13.8, "partly_crystallised": false, "strongest_bragg_peak_of_the_cations": 0.204, "barriers_ev": {"electrons": 2.513, "holes": 1.41}, "r2scan_gap_at_one_k_point_ev": 1.678, "largest_force_left_ev_angstrom": 0.104, "structure_from_learned_potential": {"lattice_angstrom": [[9.567, 5.524, 0.0], [-9.567, 5.524, 0.0], [0.0, 0.0, 45.676]], "sites_fractional": [["Ga", 0.9953, 0.4975, 0.615], ["Ga", 0.1644, 0.8339, 0.6143], ["Ga", 0.9918, 0.9922, 0.6144], ["Ga", 0.1607, 0.3308, 0.6136], ["Ga", 0.3244, 0.6608, 0.6146], ["Ga", 0.3217, 0.1659, 0.6178], ["Ga", 0.5021, 0.518, 0.6141], ["Ga", 0.6499, 0.8157, 0.6134], ["Ga", 0.494, 0.002, 0.6139], ["Ga", 0.6613, 0.3333, 0.6134], ["Ga", 0.8346, 0.6639, 0.6106], ["Ga", 0.8245, 0.1628, 0.6154], ["N", 0.16, 0.6648, 0.6003], ["N", 0.3287, 0.0048, 0.6006], ["N", 0.1573, 0.1624, 0.6006], ["N", 0.3285, 0.4984, 0.5999], ["N", 0.4911, 0.8315, 0.6009], ["N", 0.4921, 0.3384, 0.6039], ["N", 0.6714, 0.6659, 0.5972], ["N", 0.8216, 0.9908, 0.6021], ["N", 0.6591, 0.1665, 0.5994], ["N", 0.8301, 0.4947, 0.5994], ["N", 0.9998, 0.8316, 0.5991], ["N", 0.9935, 0.3302, 0.6007], ["Ga", 0.1655, 0.6665, 0.5576], ["Ga", 0.3327, 0.0012, 0.5579], ["Ga", 0.1658, 0.1659, 0.5578], ["Ga", 0.3327, 0.4999, 0.5573], ["Ga", 0.4986, 0.8334, 0.5576], ["Ga", 0.4981, 0.3335, 0.5586], ["Ga", 0.6673, 0.6667, 0.5557], ["Ga", 0.832, 0.9989, 0.5582], ["Ga", 0.6659, 0.1665, 0.5573], ["Ga", 0.8334, 0.4989, 0.5569], ["Ga", 0.0008, 0.8337, 0.5569], ["Ga", 0.9989, 0.333, 0.5578], ["N", 0.0, 0.5, 0.5434], ["N", 0.1667, 0.8333, 0.5434], ["N", 0.0, 0.0, 0.5434], ["N", 0.1667, 0.3333, 0.5434], ["N", 0.3333, 0.6667, 0.5434], ["N", 0.3333, 0.1667, 0.5434], ["N", 0.5, 0.5, 0.5434], ["N", 0.6667, 0.8333, 0.5434], ["N", 0.5, 0.0, 0.5434], ["N", 0.6667, 0.3333, 0.5434], ["N", 0.8333, 0.6667, 0.5434], ["N", 0.8333, 0.1667, 0.5434], ["Ga", 0.0, 0.5, 0.5006], ["Ga", 0.1667, 0.8333, 0.5006], ["Ga", 0.0, 0.0, 0.5006], ["Ga", 0.1667, 0.3333, 0.5006], ["Ga", 0.3333, 0.6667, 0.5006], ["Ga", 0.3333, 0.1667, 0.5006], ["Ga", 0.5, 0.5, 0.5006], ["Ga", 0.6667, 0.8333, 0.5006], ["Ga", 0.5, 0.0, 0.5006], ["Ga", 0.6667, 0.3333, 0.5006], ["Ga", 0.8333, 0.6667, 0.5006], ["Ga", 0.8333, 0.1667, 0.5006], ["N", 0.1667, 0.6667, 0.4865], ["N", 0.3333, 1.0, 0.4865], ["N", 0.1667, 0.1667, 0.4865], ["N", 0.3333, 0.5, 0.4865], ["N", 0.5, 0.8333, 0.4865], ["N", 0.5, 0.3333, 0.4865], ["N", 0.6667, 0.6667, 0.4865], ["N", 0.8333, 1.0, 0.4865], ["N", 0.6667, 0.1667, 0.4865], ["N", 0.8333, 0.5, 0.4865], ["N", 0.0, 0.8333, 0.4865], ["N", 1.0, 0.3333, 0.4865], ["Ga", 0.1667, 0.6667, 0.4437], ["Ga", 0.3333, 1.0, 0.4437], ["Ga", 0.1667, 0.1667, 0.4437], ["Ga", 0.3333, 0.5, 0.4437], ["Ga", 0.5, 0.8333, 0.4437], ["Ga", 0.5, 0.3333, 0.4437], ["Ga", 0.6667, 0.6667, 0.4437], ["Ga", 0.8333, 1.0, 0.4437], ["Ga", 0.6667, 0.1667, 0.4437], ["Ga", 0.8333, 0.5, 0.4437], ["Ga", 0.0, 0.8333, 0.4437], ["Ga", 1.0, 0.3333, 0.4437], ["N", 0.0, 0.5, 0.4297], ["N", 0.1667, 0.8333, 0.4297], ["N", 0.0, 0.0, 0.4297], ["N", 0.1667, 0.3333, 0.4297], ["N", 0.3333, 0.6667, 0.4297], ["N", 0.3333, 0.1667, 0.4297], ["N", 0.5, 0.5, 0.4297], ["N", 0.6667, 0.8333, 0.4297], ["N", 0.5, 0.0, 0.4297], ["N", 0.6667, 0.3333, 0.4297], ["N", 0.8333, 0.6667, 0.4297], ["N", 0.8333, 0.1667, 0.4297], ["Ga", 0.0, 0.5, 0.3868], ["Ga", 0.1667, 0.8333, 0.3868], ["Ga", 0.0, 0.0, 0.3868], ["Ga", 0.1667, 0.3333, 0.3868], ["Ga", 0.3333, 0.6667, 0.3868], ["Ga", 0.3333, 0.1667, 0.3868], ["Ga", 0.5, 0.5, 0.3868], ["Ga", 0.6667, 0.8333, 0.3868], ["Ga", 0.5, 0.0, 0.3868], ["Ga", 0.6667, 0.3333, 0.3868], ["Ga", 0.8333, 0.6667, 0.3868], ["Ga", 0.8333, 0.1667, 0.3868], ["N", 0.1667, 0.6667, 0.3728], ["N", 0.3333, 1.0, 0.3728], ["N", 0.1667, 0.1667, 0.3728], ["N", 0.3333, 0.5, 0.3728], ["N", 0.5, 0.8333, 0.3728], ["N", 0.5, 0.3333, 0.3728], ["N", 0.6667, 0.6667, 0.3728], ["N", 0.8333, 1.0, 0.3728], ["N", 0.6667, 0.1667, 0.3728], ["N", 0.8333, 0.5, 0.3728], ["N", 0.0, 0.8333, 0.3728], ["N", 1.0, 0.3333, 0.3728], ["H", 0.3333, 1.0, 0.3505], ["H", 0.1667, 0.1667, 0.3505], ["H", 0.3333, 0.5, 0.3505], ["H", 0.5, 0.8333, 0.3505], ["H", 0.6667, 0.6667, 0.3505], ["H", 0.6667, 0.1667, 0.3505], ["H", 0.8333, 0.5, 0.3505], ["H", 0.0, 0.8333, 0.3505], ["H", 1.0, 0.3333, 0.3505], ["Ga", 0.0034, 0.4959, 0.0022], ["Ga", 0.1698, 0.8276, 0.0022], ["Ga", 0.0087, 0.9987, 0.0012], ["Ga", 0.1772, 0.3327, 0.0021], ["Ga", 0.3384, 0.6638, 0.0019], ["Ga", 0.3427, 0.172, 0.0026], ["Ga", 0.5131, 0.5066, 0.0003], ["Ga", 0.6746, 0.8334, 1.0], ["Ga", 0.5051, 0.005, 0.9984], ["Ga", 0.6735, 0.3374, 0.9965], ["Ga", 0.8446, 0.6744, 0.9988], ["Ga", 0.8367, 0.1634, 0.0003], ["N", 0.1713, 0.6619, 0.0154], ["N", 0.3374, 0.9983, 0.0136], ["N", 0.1727, 0.1654, 0.0159], ["N", 0.3443, 0.5022, 0.0153], ["N", 0.5052, 0.8365, 0.0124], ["N", 0.5125, 0.3404, 0.0138], ["N", 0.6767, 0.6706, 0.0145], ["N", 0.8404, 0.9998, 0.0138], ["N", 0.6704, 0.1697, 0.0133], ["N", 0.8383, 0.5028, 0.0128], ["N", 0.0076, 0.8335, 0.0155], ["N", 0.0058, 0.3296, 0.0142], ["Ga", 0.1671, 0.6659, 0.0578], ["Ga", 0.3341, 0.9995, 0.0568], ["Ga", 0.167, 0.1661, 0.0578], ["Ga", 0.3351, 0.5002, 0.0575], ["Ga", 0.501, 0.8345, 0.0563], ["Ga", 0.5029, 0.3353, 0.0568], ["Ga", 0.6681, 0.6672, 0.0569], ["Ga", 0.8344, 0.0001, 0.0568], ["Ga", 0.6668, 0.1677, 0.0562], ["Ga", 0.8329, 0.5003, 0.0562], ["Ga", 0.0003, 0.8329, 0.0574], ["Ga", 0.0005, 0.3323, 0.0571], ["N", 0.0, 0.5, 0.0709], ["N", 0.1667, 0.8333, 0.0709], ["N", 0.0, 0.0, 0.0709], ["N", 0.1667, 0.3333, 0.0709], ["N", 0.3333, 0.6667, 0.0709], ["N", 0.3333, 0.1667, 0.0709], ["N", 0.5, 0.5, 0.0709], ["N", 0.6667, 0.8333, 0.0709], ["N", 0.5, 0.0, 0.0709], ["N", 0.6667, 0.3333, 0.0709], ["N", 0.8333, 0.6667, 0.0709], ["N", 0.8333, 0.1667, 0.0709], ["Ga", 0.0, 0.5, 0.1137], ["Ga", 0.1667, 0.8333, 0.1137], ["Ga", 0.0, 0.0, 0.1137], ["Ga", 0.1667, 0.3333, 0.1137], ["Ga", 0.3333, 0.6667, 0.1137], ["Ga", 0.3333, 0.1667, 0.1137], ["Ga", 0.5, 0.5, 0.1137], ["Ga", 0.6667, 0.8333, 0.1137], ["Ga", 0.5, 0.0, 0.1137], ["Ga", 0.6667, 0.3333, 0.1137], ["Ga", 0.8333, 0.6667, 0.1137], ["Ga", 0.8333, 0.1667, 0.1137], ["N", 0.1667, 0.6667, 0.1277], ["N", 0.3333, 1.0, 0.1277], ["N", 0.1667, 0.1667, 0.1277], ["N", 0.3333, 0.5, 0.1277], ["N", 0.5, 0.8333, 0.1277], ["N", 0.5, 0.3333, 0.1277], ["N", 0.6667, 0.6667, 0.1277], ["N", 0.8333, 1.0, 0.1277], ["N", 0.6667, 0.1667, 0.1277], ["N", 0.8333, 0.5, 0.1277], ["N", 0.0, 0.8333, 0.1277], ["N", 1.0, 0.3333, 0.1277], ["Ga", 0.1667, 0.6667, 0.1706], ["Ga", 0.3333, 1.0, 0.1706], ["Ga", 0.1667, 0.1667, 0.1706], ["Ga", 0.3333, 0.5, 0.1706], ["Ga", 0.5, 0.8333, 0.1706], ["Ga", 0.5, 0.3333, 0.1706], ["Ga", 0.6667, 0.6667, 0.1706], ["Ga", 0.8333, 1.0, 0.1706], ["Ga", 0.6667, 0.1667, 0.1706], ["Ga", 0.8333, 0.5, 0.1706], ["Ga", 0.0, 0.8333, 0.1706], ["Ga", 1.0, 0.3333, 0.1706], ["N", 0.0, 0.5, 0.1846], ["N", 0.1667, 0.8333, 0.1846], ["N", 0.0, 0.0, 0.1846], ["N", 0.1667, 0.3333, 0.1846], ["N", 0.3333, 0.6667, 0.1846], ["N", 0.3333, 0.1667, 0.1846], ["N", 0.5, 0.5, 0.1846], ["N", 0.6667, 0.8333, 0.1846], ["N", 0.5, 0.0, 0.1846], ["N", 0.6667, 0.3333, 0.1846], ["N", 0.8333, 0.6667, 0.1846], ["N", 0.8333, 0.1667, 0.1846], ["Ga", 0.0, 0.5, 0.2274], ["Ga", 0.1667, 0.8333, 0.2274], ["Ga", 0.0, 0.0, 0.2274], ["Ga", 0.1667, 0.3333, 0.2274], ["Ga", 0.3333, 0.6667, 0.2274], ["Ga", 0.3333, 0.1667, 0.2274], ["Ga", 0.5, 0.5, 0.2274], ["Ga", 0.6667, 0.8333, 0.2274], ["Ga", 0.5, 0.0, 0.2274], ["Ga", 0.6667, 0.3333, 0.2274], ["Ga", 0.8333, 0.6667, 0.2274], ["Ga", 0.8333, 0.1667, 0.2274], ["N", 0.1667, 0.6667, 0.2415], ["N", 0.3333, 1.0, 0.2415], ["N", 0.1667, 0.1667, 0.2415], ["N", 0.3333, 0.5, 0.2415], ["N", 0.5, 0.8333, 0.2415], ["N", 0.5, 0.3333, 0.2415], ["N", 0.6667, 0.6667, 0.2415], ["N", 0.8333, 1.0, 0.2415], ["N", 0.6667, 0.1667, 0.2415], ["N", 0.8333, 0.5, 0.2415], ["N", 0.0, 0.8333, 0.2415], ["N", 1.0, 0.3333, 0.2415], ["H", 0.3333, 1.0, 0.2638], ["H", 0.1667, 0.1667, 0.2638], ["H", 0.3333, 0.5, 0.2638], ["H", 0.5, 0.8333, 0.2638], ["H", 0.6667, 0.6667, 0.2638], ["H", 0.6667, 0.1667, 0.2638], ["H", 0.8333, 0.5, 0.2638], ["H", 0.0, 0.8333, 0.2638], ["H", 1.0, 0.3333, 0.2638], ["O", 0.6592, 0.3533, 0.87], ["O", 0.8203, 0.7106, 0.8004], ["Al", 0.8522, 0.3262, 0.9461], ["O", 0.2141, 0.6587, 0.7065], ["Al", 0.0128, 0.9696, 0.7326], ["O", 0.0052, 0.4755, 0.9605], ["O", 0.8353, 0.6484, 0.6515], ["Al", 0.8264, 0.4301, 0.8541], ["O", 0.9526, 0.0885, 0.866], ["O", 0.1386, 0.3189, 0.706], ["Hf", 0.947, 0.1783, 0.7834], ["O", 0.4298, 0.5395, 0.7041], ["O", 0.7748, 0.0551, 0.9008], ["Al", 0.1094, 0.1376, 0.8445], ["Hf", 0.2587, 0.888, 0.7484], ["Al", 0.1775, 0.222, 0.6795], ["O", 0.8401, 0.0507, 0.7062], ["O", 0.8583, 0.8018, 0.8579], ["O", 0.8025, 0.4347, 0.8158], ["Al", 0.4643, 0.8636, 0.8524], ["O", 0.1878, 0.8523, 0.6546], ["Al", 0.7033, 0.6838, 0.9392], ["O", 0.7117, 0.7284, 0.6917], ["O", 0.1606, 0.2048, 0.9146], ["O", 0.2891, 0.2432, 0.8622], ["O", 0.7795, 0.511, 0.7069], ["O", 0.3444, 0.4997, 0.9102], ["Al", 0.7896, 0.6878, 0.7228], ["O", 0.1101, 0.36, 0.8761], ["O", 0.4875, 0.8939, 0.749], ["O", 0.6834, 0.8366, 0.9595], ["O", 0.5093, 0.0233, 0.9565], ["O", 0.2876, 0.9435, 0.7046], ["O", 0.9872, 0.9528, 0.6537], ["Al", 0.823, 0.4988, 0.6696], ["O", 0.6477, 0.6136, 0.7513], ["O", 0.1289, 0.0749, 0.7028], ["O", 0.5279, 0.8389, 0.6918], ["O", 0.2175, 0.7888, 0.8577], ["O", 0.1633, 0.3386, 0.6538], ["Al", 0.7532, 0.7921, 0.7778], ["O", 0.0504, 0.3792, 0.7701], ["Al", 0.1764, 0.9776, 0.6786], ["Al", 0.6511, 0.1689, 0.6668], ["O", 0.6804, 0.3389, 0.6549], ["O", 0.483, 0.812, 0.9174], ["O", 0.2328, 0.3293, 0.9643], ["Al", 0.7034, 0.958, 0.8141], ["O", 0.4021, 0.8343, 0.8151], ["Al", 0.4374, 0.7819, 0.7799], ["O", 0.9217, 0.5913, 0.8713], ["Al", 0.4121, 0.0944, 0.938], ["O", 0.1069, 0.9966, 0.8292], ["Al", 0.8874, 0.5953, 0.7946], ["Al", 0.2066, 0.7369, 0.8208], ["O", 0.3712, 0.1941, 0.963], ["Al", 0.1543, 0.6308, 0.9475], ["Hf", 0.7979, 0.3705, 0.7354], ["Al", 0.7966, 0.9199, 0.8754], ["O", 0.0371, 0.7203, 0.8144], ["O", 0.2345, 0.0004, 0.929], ["Al", 0.3542, 0.6637, 0.899], ["O", 0.6575, 0.9122, 0.8506], ["Al", 0.2048, 0.1516, 0.9452], ["O", 0.7435, 0.1335, 0.806], ["Al", 0.9643, 0.215, 0.7219], ["O", 0.8963, 0.5347, 0.7605], ["Al", 0.8721, 0.8008, 0.6722], ["Al", 0.0972, 0.7095, 0.8848], ["Al", 0.8412, 0.6936, 0.8894], ["Hf", 0.6576, 0.0086, 0.7215], ["Al", 0.6789, 0.3683, 0.9115], ["O", 0.5192, 0.2258, 0.8173], ["O", 0.3965, 0.692, 0.8636], ["O", 0.7156, 0.5488, 0.9135], ["Hf", 0.4449, 0.5027, 0.746], ["O", 0.0585, 0.0035, 0.9625], ["O", 0.9634, 0.8067, 0.7039], ["O", 0.0105, 0.7749, 0.908], ["O", 0.0216, 0.1273, 0.7499], ["Hf", 0.4632, 0.1902, 0.8615], ["O", 0.2969, 0.6136, 0.9618], ["Al", 0.461, 0.2211, 0.7781], ["O", 0.4917, 0.0186, 0.6546], ["O", 0.9791, 0.4981, 0.6568], ["Hf", 0.1276, 0.4809, 0.6836], ["O", 0.8583, 0.9706, 0.7999], ["O", 0.37, 0.0475, 0.7712], ["O", 0.9481, 0.372, 0.7095], ["O", 0.8325, 0.3254, 0.9085], ["O", 0.1837, 0.6477, 0.9098], ["O", 0.2277, 0.7214, 0.7763], ["O", 0.5046, 0.215, 0.9098], ["O", 0.283, 0.645, 0.6542], ["Hf", 0.3362, 0.8202, 0.6794], ["O", 0.8135, 0.1816, 0.7491], ["Al", 0.0773, 0.3897, 0.8396], ["O", 0.6409, 0.2824, 0.7672], ["Al", 0.9637, 0.8324, 0.8251], ["O", 0.5294, 0.5524, 0.9594], ["O", 0.2733, 0.1514, 0.6581], ["O", 0.6452, 0.1693, 0.7056], ["O", 0.3577, 0.5896, 0.7713], ["O", 0.8369, 0.848, 0.7443], ["Al", 0.9088, 0.2181, 0.883], ["Al", 0.3525, 0.4919, 0.9484], ["Al", 0.0627, 0.8607, 0.942], ["O", 0.5453, 0.6675, 0.6439], ["O", 0.6083, 0.8116, 0.7898], ["O", 0.7584, 0.7935, 0.9065], ["O", 0.0985, 0.9044, 0.7543], ["O", 0.7927, 0.1597, 0.6538], ["O", 0.4772, 0.026, 0.8637], ["O", 0.4039, 0.3276, 0.7635], ["Al", 0.1798, 0.5404, 0.7802], ["O", 0.86, 0.725, 0.9599], ["O", 0.8186, 0.1628, 0.9599], ["Hf", 0.6465, 0.9643, 0.9344], ["O", 0.1372, 0.7703, 0.9627], ["Al", 0.6871, 0.258, 0.803], ["Al", 0.5406, 0.6857, 0.6827], ["Al", 0.2439, 0.3339, 0.8902], ["O", 0.8984, 0.3197, 0.8522], ["O", 0.7073, 0.3484, 0.9557], ["O", 0.084, 0.2542, 0.8199], ["O", 0.1522, 0.5458, 0.8194]]}, "structure_after_r2scan": {"lattice_angstrom": [[9.567, 5.524, 0.0], [-9.567, 5.524, 0.0], [0.0, 0.0, 45.676]], "sites_fractional": [["Ga", 0.9956, 0.4955, 0.6144], ["Ga", 0.1641, 0.8314, 0.6149], ["Ga", 0.9906, 0.9878, 0.6151], ["Ga", 0.1626, 0.3292, 0.6134], ["Ga", 0.3246, 0.6605, 0.6143], ["Ga", 0.3189, 0.1612, 0.6189], ["Ga", 0.5041, 0.5177, 0.6149], ["Ga", 0.6517, 0.8151, 0.614], ["Ga", 0.4929, 0.9982, 0.6133], ["Ga", 0.6606, 0.3301, 0.6133], ["Ga", 0.8334, 0.66, 0.6107], ["Ga", 0.8254, 0.1607, 0.6153], ["N", 0.1601, 0.6634, 0.6], ["N", 0.3277, 0.0026, 0.6007], ["N", 0.156, 0.1588, 0.6008], ["N", 0.3309, 0.4984, 0.6002], ["N", 0.4923, 0.8289, 0.6007], ["N", 0.491, 0.3357, 0.6044], ["N", 0.6713, 0.6645, 0.5972], ["N", 0.8226, 0.9891, 0.602], ["N", 0.6594, 0.164, 0.5992], ["N", 0.8294, 0.4916, 0.5991], ["N", 0.9991, 0.8282, 0.5992], ["N", 0.995, 0.3288, 0.6006], ["Ga", 0.1655, 0.6666, 0.5577], ["Ga", 0.3323, 0.001, 0.5581], ["Ga", 0.1655, 0.1652, 0.5582], ["Ga", 0.3332, 0.5, 0.5575], ["Ga", 0.499, 0.833, 0.5577], ["Ga", 0.4976, 0.3333, 0.5591], ["Ga", 0.6673, 0.6665, 0.5559], ["Ga", 0.8321, 0.9985, 0.5585], ["Ga", 0.666, 0.1664, 0.5573], ["Ga", 0.8333, 0.4986, 0.5569], ["Ga", 0.0008, 0.8334, 0.5572], ["Ga", 0.9991, 0.3328, 0.5579], ["N", 0.0, 0.5, 0.5434], ["N", 0.1667, 0.8333, 0.5434], ["N", 0.0, 0.0, 0.5434], ["N", 0.1667, 0.3333, 0.5434], ["N", 0.3333, 0.6667, 0.5434], ["N", 0.3333, 0.1667, 0.5434], ["N", 0.5, 0.5, 0.5434], ["N", 0.6667, 0.8333, 0.5434], ["N", 0.5, 0.0, 0.5434], ["N", 0.6667, 0.3333, 0.5434], ["N", 0.8333, 0.6667, 0.5434], ["N", 0.8333, 0.1667, 0.5434], ["Ga", 0.0, 0.5, 0.5006], ["Ga", 0.1667, 0.8333, 0.5006], ["Ga", 0.0, 0.0, 0.5006], ["Ga", 0.1667, 0.3333, 0.5006], ["Ga", 0.3333, 0.6667, 0.5006], ["Ga", 0.3333, 0.1667, 0.5006], ["Ga", 0.5, 0.5, 0.5006], ["Ga", 0.6667, 0.8333, 0.5006], ["Ga", 0.5, 0.0, 0.5006], ["Ga", 0.6667, 0.3333, 0.5006], ["Ga", 0.8333, 0.6667, 0.5006], ["Ga", 0.8333, 0.1667, 0.5006], ["N", 0.1667, 0.6667, 0.4865], ["N", 0.3333, 1.0, 0.4865], ["N", 0.1667, 0.1667, 0.4865], ["N", 0.3333, 0.5, 0.4865], ["N", 0.5, 0.8333, 0.4865], ["N", 0.5, 0.3333, 0.4865], ["N", 0.6667, 0.6667, 0.4865], ["N", 0.8333, 1.0, 0.4865], ["N", 0.6667, 0.1667, 0.4865], ["N", 0.8333, 0.5, 0.4865], ["N", 0.0, 0.8333, 0.4865], ["N", 1.0, 0.3333, 0.4865], ["Ga", 0.1667, 0.6667, 0.4437], ["Ga", 0.3333, 1.0, 0.4437], ["Ga", 0.1667, 0.1667, 0.4437], ["Ga", 0.3333, 0.5, 0.4437], ["Ga", 0.5, 0.8333, 0.4437], ["Ga", 0.5, 0.3333, 0.4437], ["Ga", 0.6667, 0.6667, 0.4437], ["Ga", 0.8333, 1.0, 0.4437], ["Ga", 0.6667, 0.1667, 0.4437], ["Ga", 0.8333, 0.5, 0.4437], ["Ga", 0.0, 0.8333, 0.4437], ["Ga", 1.0, 0.3333, 0.4437], ["N", 0.0, 0.5, 0.4297], ["N", 0.1667, 0.8333, 0.4297], ["N", 0.0, 0.0, 0.4297], ["N", 0.1667, 0.3333, 0.4297], ["N", 0.3333, 0.6667, 0.4297], ["N", 0.3333, 0.1667, 0.4297], ["N", 0.5, 0.5, 0.4297], ["N", 0.6667, 0.8333, 0.4297], ["N", 0.5, 0.0, 0.4297], ["N", 0.6667, 0.3333, 0.4297], ["N", 0.8333, 0.6667, 0.4297], ["N", 0.8333, 0.1667, 0.4297], ["Ga", 0.0, 0.5, 0.3868], ["Ga", 0.1667, 0.8333, 0.3868], ["Ga", 0.0, 0.0, 0.3868], ["Ga", 0.1667, 0.3333, 0.3868], ["Ga", 0.3333, 0.6667, 0.3868], ["Ga", 0.3333, 0.1667, 0.3868], ["Ga", 0.5, 0.5, 0.3868], ["Ga", 0.6667, 0.8333, 0.3868], ["Ga", 0.5, 0.0, 0.3868], ["Ga", 0.6667, 0.3333, 0.3868], ["Ga", 0.8333, 0.6667, 0.3868], ["Ga", 0.8333, 0.1667, 0.3868], ["N", 0.1667, 0.6667, 0.3728], ["N", 0.3333, 1.0, 0.3728], ["N", 0.1667, 0.1667, 0.3728], ["N", 0.3333, 0.5, 0.3728], ["N", 0.5, 0.8333, 0.3728], ["N", 0.5, 0.3333, 0.3728], ["N", 0.6667, 0.6667, 0.3728], ["N", 0.8333, 1.0, 0.3728], ["N", 0.6667, 0.1667, 0.3728], ["N", 0.8333, 0.5, 0.3728], ["N", 0.0, 0.8333, 0.3728], ["N", 1.0, 0.3333, 0.3728], ["H", 0.3333, 1.0, 0.3505], ["H", 0.1667, 0.1667, 0.3505], ["H", 0.3333, 0.5, 0.3505], ["H", 0.5, 0.8333, 0.3505], ["H", 0.6667, 0.6667, 0.3505], ["H", 0.6667, 0.1667, 0.3505], ["H", 0.8333, 0.5, 0.3505], ["H", 0.0, 0.8333, 0.3505], ["H", 1.0, 0.3333, 0.3505], ["Ga", 0.0017, 0.4987, 0.0017], ["Ga", 0.1678, 0.8306, 0.0021], ["Ga", 0.0074, 0.0025, 0.0009], ["Ga", 0.1757, 0.3357, 0.0017], ["Ga", 0.3362, 0.667, 0.0015], ["Ga", 0.3413, 0.1752, 0.0022], ["Ga", 0.5107, 0.5095, 0.9997], ["Ga", 0.6725, 0.8361, 1.0], ["Ga", 0.5036, 0.0089, 0.9979], ["Ga", 0.6719, 0.3409, 0.9966], ["Ga", 0.8424, 0.6776, 0.9985], ["Ga", 0.835, 0.1667, 0.9998], ["N", 0.1694, 0.6648, 0.0152], ["N", 0.3361, 0.0015, 0.0133], ["N", 0.1721, 0.169, 0.0157], ["N", 0.3425, 0.5053, 0.015], ["N", 0.5033, 0.8396, 0.0122], ["N", 0.5109, 0.3434, 0.0137], ["N", 0.6745, 0.6727, 0.0144], ["N", 0.8391, 0.0032, 0.0136], ["N", 0.6692, 0.1727, 0.0132], ["N", 0.8375, 0.5062, 0.0128], ["N", 0.0061, 0.8369, 0.0153], ["N", 0.0044, 0.3325, 0.0139], ["Ga", 0.1668, 0.6661, 0.0576], ["Ga", 0.3341, 0.0001, 0.0567], ["Ga", 0.167, 0.1666, 0.0576], ["Ga", 0.335, 0.5006, 0.0573], ["Ga", 0.5007, 0.8349, 0.0562], ["Ga", 0.5029, 0.3359, 0.0566], ["Ga", 0.6679, 0.6673, 0.0567], ["Ga", 0.8343, 0.0006, 0.0566], ["Ga", 0.6666, 0.168, 0.0561], ["Ga", 0.8328, 0.5009, 0.0561], ["Ga", 0.9999, 0.8333, 0.0573], ["Ga", 0.0004, 0.3327, 0.0569], ["N", 0.0, 0.5, 0.0709], ["N", 0.1667, 0.8333, 0.0709], ["N", 0.0, 0.0, 0.0709], ["N", 0.1667, 0.3333, 0.0709], ["N", 0.3333, 0.6667, 0.0709], ["N", 0.3333, 0.1667, 0.0709], ["N", 0.5, 0.5, 0.0709], ["N", 0.6667, 0.8333, 0.0709], ["N", 0.5, 0.0, 0.0709], ["N", 0.6667, 0.3333, 0.0709], ["N", 0.8333, 0.6667, 0.0709], ["N", 0.8333, 0.1667, 0.0709], ["Ga", 0.0, 0.5, 0.1137], ["Ga", 0.1667, 0.8333, 0.1137], ["Ga", 0.0, 0.0, 0.1137], ["Ga", 0.1667, 0.3333, 0.1137], ["Ga", 0.3333, 0.6667, 0.1137], ["Ga", 0.3333, 0.1667, 0.1137], ["Ga", 0.5, 0.5, 0.1137], ["Ga", 0.6667, 0.8333, 0.1137], ["Ga", 0.5, 0.0, 0.1137], ["Ga", 0.6667, 0.3333, 0.1137], ["Ga", 0.8333, 0.6667, 0.1137], ["Ga", 0.8333, 0.1667, 0.1137], ["N", 0.1667, 0.6667, 0.1277], ["N", 0.3333, 1.0, 0.1277], ["N", 0.1667, 0.1667, 0.1277], ["N", 0.3333, 0.5, 0.1277], ["N", 0.5, 0.8333, 0.1277], ["N", 0.5, 0.3333, 0.1277], ["N", 0.6667, 0.6667, 0.1277], ["N", 0.8333, 1.0, 0.1277], ["N", 0.6667, 0.1667, 0.1277], ["N", 0.8333, 0.5, 0.1277], ["N", 0.0, 0.8333, 0.1277], ["N", 1.0, 0.3333, 0.1277], ["Ga", 0.1667, 0.6667, 0.1706], ["Ga", 0.3333, 1.0, 0.1706], ["Ga", 0.1667, 0.1667, 0.1706], ["Ga", 0.3333, 0.5, 0.1706], ["Ga", 0.5, 0.8333, 0.1706], ["Ga", 0.5, 0.3333, 0.1706], ["Ga", 0.6667, 0.6667, 0.1706], ["Ga", 0.8333, 1.0, 0.1706], ["Ga", 0.6667, 0.1667, 0.1706], ["Ga", 0.8333, 0.5, 0.1706], ["Ga", 0.0, 0.8333, 0.1706], ["Ga", 1.0, 0.3333, 0.1706], ["N", 0.0, 0.5, 0.1846], ["N", 0.1667, 0.8333, 0.1846], ["N", 0.0, 0.0, 0.1846], ["N", 0.1667, 0.3333, 0.1846], ["N", 0.3333, 0.6667, 0.1846], ["N", 0.3333, 0.1667, 0.1846], ["N", 0.5, 0.5, 0.1846], ["N", 0.6667, 0.8333, 0.1846], ["N", 0.5, 0.0, 0.1846], ["N", 0.6667, 0.3333, 0.1846], ["N", 0.8333, 0.6667, 0.1846], ["N", 0.8333, 0.1667, 0.1846], ["Ga", 0.0, 0.5, 0.2274], ["Ga", 0.1667, 0.8333, 0.2274], ["Ga", 0.0, 0.0, 0.2274], ["Ga", 0.1667, 0.3333, 0.2274], ["Ga", 0.3333, 0.6667, 0.2274], ["Ga", 0.3333, 0.1667, 0.2274], ["Ga", 0.5, 0.5, 0.2274], ["Ga", 0.6667, 0.8333, 0.2274], ["Ga", 0.5, 0.0, 0.2274], ["Ga", 0.6667, 0.3333, 0.2274], ["Ga", 0.8333, 0.6667, 0.2274], ["Ga", 0.8333, 0.1667, 0.2274], ["N", 0.1667, 0.6667, 0.2415], ["N", 0.3333, 1.0, 0.2415], ["N", 0.1667, 0.1667, 0.2415], ["N", 0.3333, 0.5, 0.2415], ["N", 0.5, 0.8333, 0.2415], ["N", 0.5, 0.3333, 0.2415], ["N", 0.6667, 0.6667, 0.2415], ["N", 0.8333, 1.0, 0.2415], ["N", 0.6667, 0.1667, 0.2415], ["N", 0.8333, 0.5, 0.2415], ["N", 0.0, 0.8333, 0.2415], ["N", 1.0, 0.3333, 0.2415], ["H", 0.3333, 1.0, 0.2638], ["H", 0.1667, 0.1667, 0.2638], ["H", 0.3333, 0.5, 0.2638], ["H", 0.5, 0.8333, 0.2638], ["H", 0.6667, 0.6667, 0.2638], ["H", 0.6667, 0.1667, 0.2638], ["H", 0.8333, 0.5, 0.2638], ["H", 0.0, 0.8333, 0.2638], ["H", 1.0, 0.3333, 0.2638], ["O", 0.6557, 0.3701, 0.8689], ["O", 0.8099, 0.737, 0.8024], ["Al", 0.8454, 0.3321, 0.9458], ["O", 0.2131, 0.6531, 0.7062], ["Al", 0.0208, 0.0006, 0.7369], ["O", 0.0007, 0.4807, 0.96], ["O", 0.8247, 0.632, 0.6511], ["Al", 0.8222, 0.4538, 0.8525], ["O", 0.9428, 0.1091, 0.864], ["O", 0.1326, 0.3156, 0.7051], ["Hf", 0.933, 0.198, 0.7832], ["O", 0.4269, 0.5427, 0.7041], ["O", 0.7664, 0.0667, 0.9], ["Al", 0.1019, 0.1612, 0.8426], ["Hf", 0.2676, 0.9124, 0.7487], ["Al", 0.1769, 0.2185, 0.6795], ["O", 0.8329, 0.0459, 0.7078], ["O", 0.8567, 0.8242, 0.8588], ["O", 0.8021, 0.4624, 0.8142], ["Al", 0.4567, 0.8782, 0.8516], ["O", 0.1845, 0.8453, 0.655], ["Al", 0.6989, 0.6935, 0.9392], ["O", 0.7186, 0.7174, 0.6958], ["O", 0.1653, 0.2154, 0.9135], ["O", 0.2825, 0.2639, 0.8601], ["O", 0.7904, 0.5055, 0.7068], ["O", 0.3385, 0.5116, 0.9096], ["Al", 0.8241, 0.6894, 0.7265], ["O", 0.1022, 0.3741, 0.8761], ["O", 0.4666, 0.8905, 0.7478], ["O", 0.6783, 0.8415, 0.9597], ["O", 0.5085, 0.0322, 0.956], ["O", 0.2797, 0.9393, 0.7047], ["O", 0.9755, 0.9344, 0.6539], ["Al", 0.823, 0.4872, 0.6696], ["O", 0.6325, 0.6366, 0.7545], ["O", 0.1151, 0.0707, 0.7032], ["O", 0.531, 0.837, 0.6926], ["O", 0.2094, 0.8062, 0.8574], ["O", 0.1699, 0.3393, 0.6535], ["Al", 0.7394, 0.7989, 0.7756], ["O", 0.9992, 0.4192, 0.7695], ["Al", 0.145, 0.9498, 0.6812], ["Al", 0.6491, 0.1586, 0.6663], ["O", 0.6809, 0.3295, 0.6544], ["O", 0.4778, 0.8219, 0.9176], ["O", 0.2284, 0.3353, 0.9635], ["Al", 0.694, 0.9771, 0.8129], ["O", 0.3933, 0.8472, 0.8147], ["Al", 0.425, 0.7891, 0.7799], ["O", 0.9165, 0.61, 0.8711], ["Al", 0.4124, 0.1054, 0.9372], ["O", 0.097, 0.02, 0.8271], ["Al", 0.8774, 0.6258, 0.7939], ["Al", 0.1969, 0.7558, 0.8203], ["O", 0.3692, 0.2016, 0.9628], ["Al", 0.1489, 0.6369, 0.947], ["Hf", 0.8297, 0.4002, 0.7393], ["Al", 0.7905, 0.9378, 0.8745], ["O", 0.0283, 0.742, 0.8142], ["O", 0.2342, 0.0084, 0.9289], ["Al", 0.3486, 0.6764, 0.8987], ["O", 0.65, 0.9269, 0.8494], ["Al", 0.2039, 0.1603, 0.9445], ["O", 0.7342, 0.1541, 0.8061], ["Al", 0.9543, 0.2157, 0.7196], ["O", 0.8772, 0.5986, 0.7562], ["Al", 0.8649, 0.7812, 0.6729], ["Al", 0.092, 0.7253, 0.8847], ["Al", 0.8365, 0.7116, 0.8895], ["Hf", 0.6484, 0.0055, 0.7223], ["Al", 0.6751, 0.3815, 0.9102], ["O", 0.5184, 0.2514, 0.8163], ["O", 0.3894, 0.7072, 0.8633], ["O", 0.7117, 0.562, 0.9131], ["Hf", 0.4362, 0.5194, 0.7465], ["O", 0.0567, 0.0123, 0.962], ["O", 0.9797, 0.7944, 0.7009], ["O", 0.0058, 0.7906, 0.9079], ["O", 0.0236, 0.1561, 0.7511], ["Hf", 0.4582, 0.2086, 0.8598], ["O", 0.2912, 0.6191, 0.9614], ["Al", 0.4698, 0.2479, 0.776], ["O", 0.4906, 0.0089, 0.6536], ["O", 0.9808, 0.494, 0.6558], ["Hf", 0.1315, 0.4808, 0.6825], ["O", 0.8504, 0.9997, 0.7974], ["O", 0.3955, 0.0763, 0.7689], ["O", 0.9446, 0.3718, 0.7079], ["O", 0.8254, 0.3344, 0.9081], ["O", 0.1774, 0.6596, 0.9093], ["O", 0.2141, 0.7396, 0.7768], ["O", 0.5019, 0.2284, 0.9091], ["O", 0.2857, 0.6473, 0.6538], ["Hf", 0.3356, 0.8191, 0.6801], ["O", 0.8066, 0.1898, 0.7485], ["Al", 0.0712, 0.4116, 0.84], ["O", 0.6544, 0.316, 0.7666], ["Al", 0.9579, 0.8537, 0.8256], ["O", 0.5238, 0.5583, 0.9589], ["O", 0.2606, 0.1403, 0.6583], ["O", 0.6287, 0.1504, 0.7041], ["O", 0.3341, 0.5956, 0.7716], ["O", 0.8541, 0.853, 0.7453], ["Al", 0.8969, 0.2343, 0.8821], ["Al", 0.3473, 0.4988, 0.9477], ["Al", 0.0623, 0.8706, 0.942], ["O", 0.558, 0.6721, 0.6454], ["O", 0.6021, 0.8321, 0.7881], ["O", 0.7504, 0.8077, 0.9068], ["O", 0.1162, 0.9425, 0.7562], ["O", 0.7932, 0.1525, 0.6536], ["O", 0.4706, 0.0438, 0.8613], ["O", 0.4007, 0.3435, 0.762], ["Al", 0.1602, 0.5593, 0.78], ["O", 0.8555, 0.7321, 0.96], ["O", 0.8145, 0.1689, 0.9595], ["Hf", 0.6441, 0.9702, 0.9342], ["O", 0.1329, 0.7762, 0.9625], ["Al", 0.6858, 0.2829, 0.8029], ["Al", 0.5531, 0.6888, 0.6846], ["Al", 0.2374, 0.3472, 0.8893], ["O", 0.8918, 0.3412, 0.8516], ["O", 0.7031, 0.3555, 0.956], ["O", 0.0792, 0.2829, 0.8181], ["O", 0.1419, 0.5648, 0.8195]]}, "definitions": "The barrier for holes is the channel's valence edge less the insulator's, and that for electrons is the insulator's conduction edge less the channel's. By our own rule, the glass's valence edge passes over one filled level for every 20 anions, which in oxides usually puts it 0.2 to 0.7 eV under the highest, and with nitrogen can put it further. Its conduction edge passes over up to as many empty levels that are spread over fewer than ten atoms.", "run_times": ["r²SCAN and HSE06 on the channel's crystal (4 atoms): 11 s on 16 vCPUs (Intel Xeon).", "melt, quench and vibrations of the glass with PET-MAD, 6 runs (117 atoms): 940 to 1,363 s each on 4 vCPUs (Intel Xeon).", "r²SCAN relaxation of the glass in the DFT code, 6 runs (117 atoms): 84 to 136 s each on 16 vCPUs (AMD EPYC).", "levels of the glass in the DFT code, once with HSE06 and twice with dielectric-dependent PBE0, 6 runs (117 atoms): 218 to 411 s each on 16 vCPUs (AMD EPYC).", "melt and quench of the insulator on the channel with PET-MAD, 10 runs (294 atoms): 1,161 to 2,501 s each on 16 vCPUs (AMD EPYC).", "r²SCAN relaxation of the stack in the DFT code, 10 runs (384 atoms): 288 to 586 s each on 16 vCPUs (AMD EPYC, Intel Xeon)."]}